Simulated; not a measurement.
{"formula": "Rb3CePm2S6", "space_group": "C2/m", "property": "band gap", "method": {"name": "HSE06, without phonons or spin–orbit coupling", "program": "our DFT code", "known_error": "We have no test on such magnets, and in our tests on 44 magnetic insulators of 3d metals HSE06 missed the measured gap by 0.7 eV on average."}, "notes": ["Real 4f levels can lie within the gap, and absorb light below it.", "Coordinates of k are in the reciprocal axes of the conventional cell.", "The remaining notes are on the crystal's structure and ground state.", "Pm is calculated as trivalent, with its 4f electrons held in the core, so their moment and levels are left out. Its PAW file is pslibrary's, regenerated with an added f projector that was set by agreement with VASP.", "r²SCAN leaves the 4f electron of trivalent Ce at the Fermi level, which can make an insulator a metal. A partly filled 4f shell has several states in r²SCAN, and a calculation can end in one that is up to 0.1 eV per atom above the lowest.", "r²SCAN+rVV10 can choose the wrong magnetic order, or give one to a crystal that really has none."], "caution": "The crystal's structure or ground state is in some doubt; see the notes after the results.", "structure": {"cell": {"a": 7.253, "b": 12.563, "c": 7.991, "beta": 107.61}, "sites": [["Rb", "2a", 0, 0, 0], ["Rb", "4g", 0, 0.3337, 0], ["Ce", "2d", 0, 0.5, 0.5], ["Pm", "4h", 0, 0.1666, 0.5], ["S", "4i", 0.2301, 0, 0.699], ["S", "8j", 0.2345, 0.3319, 0.699]], "relaxed_in": "r²SCAN+rVV10", "starting_structure": "a calculated one from the Alexandria database"}, "values": {"band_gap_eV": 2.89, "gap_type": "direct", "valence_top_at": "zone-boundary point k = (0, 1, 0)", "conduction_bottom_at": "zone-boundary point k = (0, 1, 0)", "least_direct_gap_eV": 2.89}, "ground_state": {"method": "r²SCAN+rVV10", "program": "our DFT code", "energy_above_hull_meV_per_atom": 0, "band_gap_eV": 0.71, "magnetic_order_without_the_4f_moments_of_Pm": "ferromagnetic", "kind_of_order_is_decided_in_this_method": false}, "notes_on_the_results": {"notes": ["Both edges belong to the majority spin.", "The remaining notes are on the crystal's structure and ground state.", "The magnetic order is undecided, since the lowest states are too close to rank with confidence. The spins lie 7.3 Å or more apart and hardly couple, so they would be paramagnetic at all but the lowest temperatures."]}, "run_times": {"this_property": ["Our DFT code, HSE06 single point with band energies (12 atoms, 3×3×3 k-mesh, bands at 5 k-points, spin-polarised): 3.3 min on 16 vCPUs (Intel Xeon)."]}}